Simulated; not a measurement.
{"formula": "Sr3PtSb2", "space_group": "Pnma", "property": "orbital make-up of the electronic states", "method": {"name": "r²SCAN+rVV10, with Löwdin's projections of the states", "program": "our DFT code", "known_error": "In our tests on 61 crystals, our DFT code and VASP agreed within 0.05 eV on a centre and 1 point on a share nine times in ten, but another choice of orbitals often changes a share by 10 to 60% of itself, and typically moves a centre by 0.1 eV, or by 0.3 for an early metal's d and 0.7 for a metal's p."}, "notes": ["Our DFT code projects the states on free atoms' orbitals, made orthogonal by Löwdin's method, and our own script averages over energy, so counts and shares are approximate.", "A shell's centre is the mean energy of the middle 80% of its filled states, over all its element's atoms, and its marks are the means around their 10% and 90% points. Its count includes its share of the bonds, so a formally empty shell has one too.", "Energies are from the valence-band top, and states are counted down to −12 eV, or −17 for Sb 5s and Sb 5p. A shell may have gaps between its marks, so its centre is a mean and needn't be a level. Weight in a distant band can pull a mark far out, and the centre too.", "The shares of the highest filled and the lowest empty state are means over any states that are degenerate with them. Those within 0.3 eV can differ, since a flatter band nearby can outweigh that state.", "The rest of the states lies in shells that aren't named, such as most elements' outer s, or in no orbital, as between the atoms. Most metals' empty p shells aren't projected on, so their neighbours' counts and shares take in part of that weight.", "The empty d shell of Sr is projected on for the shares, and not for the counts.", "The d shell of Sr is wide enough to take in part of the neighbours' states, so its weight in the filled states can be too high.", "These states are calculated without spin–orbit coupling, which would split Pt 5d and Sb 5p, and could mix or swap the make-up of the band edges.", "The remaining notes are on the crystal's structure and ground state.", "The ground state's band edges weren't searched for again with spin–orbit coupling, so its gap with that may be too wide. The ground state's two gaps alone don't show whether spin–orbit coupling has inverted the bands.", "Without spin–orbit coupling, a narrow gap in r²SCAN+rVV10 of a compound of Sb, Te, Hg or Tl can be too wide as well as too narrow."], "values": {"filled_shells": {"Pt 5d": {"electrons_per_atom": 9.4, "centre_eV": -2.96, "lower_mark_eV": -3.9, "upper_mark_eV": -1.3}, "Sb 5s": {"electrons_per_atom": 1.7, "centre_eV": -9.3, "lower_mark_eV": -9.7, "upper_mark_eV": -7.0}, "Sb 5p": {"electrons_per_atom": 4.6, "centre_eV": -2.29, "lower_mark_eV": -4.2, "upper_mark_eV": -0.8}}, "shares_within_0.3_eV_of_the_valence_band_top_percent": {"Sb 5p": 44, "Sr 4d": 28, "Pt 5d": 24, "Sb 5s": 1, "the rest": 4}, "shares_within_0.3_eV_of_the_conduction_band_bottom_percent": {"Sr 4d": 61, "Sb 5p": 8, "Pt 5d": 4, "Sb 5s": 2, "the rest": 25}, "shares_of_the_highest_filled_state_percent": {"Sb 5p": 47, "Sr 4d": 26, "Pt 5d": 23, "the rest": 3}, "shares_of_the_lowest_empty_state_percent": {"Sr 4d": 58, "Sb 5p": 4, "Pt 5d": 4, "Sb 5s": 1, "the rest": 33}}, "structure": {"cell": {"a": 12.806, "b": 4.7, "c": 12.503}, "sites": [["Sr", "4c", 0.0559, 0.25, 0.1227], ["Sr", "4c", 0.2248, 0.25, 0.8003], ["Sr", "4c", 0.3843, 0.25, 0.0496], ["Pt", "4c", 0.1226, 0.25, 0.3645], ["Sb", "4c", 0.301, 0.25, 0.4931], ["Sb", "4c", 0.4838, 0.25, 0.8077]], "relaxed_in": "r²SCAN+rVV10", "starting_structure": "a calculated one from the Alexandria database"}, "ground_state": {"method": "r²SCAN+rVV10", "program": "our DFT code", "energy_above_hull_meV_per_atom": 14, "magnetic_order": "none"}, "run_times": {"this_property": ["Our DFT code, r²SCAN+rVV10 single point with density of states, 2 runs (24 atoms, 72 k-points, 300-point k-mesh for the density of states): 3.0 to 3.1 min each on 16 vCPUs (Intel Xeon).", "Of these, the runs added for the analysis of the shells (methods run: r²SCAN+rVV10) used 50 vCPU-minutes.", "Of these, the runs added for the analysis of the band edges (methods run: r²SCAN+rVV10) used 47 vCPU-minutes.", "A calculation may also rest on runs that weren't added for it."]}}